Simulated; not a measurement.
{"formula": "NiV2O6", "space_group": "C2/m", "property": "refractive index and optical absorption", "method": {"name": "r²SCAN+U by independent particles, moved to HSE06's gap, without excitons, local fields, phonons or spin–orbit coupling", "program": "dft", "known_error": "We have no test on magnets, and in our tests on 54 other crystals with direct gaps over 1.2 eV, it missed the refractive index measured below the gap by 3% on average."}, "notes": ["In a magnet one shift for all transitions is crude, and those within an ion's own shell, which colour many such crystals, are missing.", "The onsets share the error of HSE06's gap. In our tests on 44 magnetic insulators of 3d metals, HSE06 missed the measured gap, mostly an edge of absorption, by 0.7 eV on average, and was usually too wide.", "The remaining notes are on the crystal's structure and ground state.", "In our tests on oxides of divalent Mn or Ni, the gap in r²SCAN with a U was mostly too narrow, by up to 1.8 eV.", "r²SCAN+U can choose the wrong magnetic order, or give one to a crystal that really has none."], "caution": "The crystal's structure or ground state is in some doubt; see the notes after the results.", "structure": {"cell": {"a": 9.295, "b": 3.416, "c": 6.719, "beta": 111.31}, "sites": [["Ni", "2a", 0, 0, 0], ["V", "4i", 0.1959, 0, 0.663], ["O", "4i", 0.0415, 0, 0.7319], ["O", "4i", 0.31, 0, 0.437], ["O", "4i", 0.351, 0, 0.8896]], "relaxed_in": "r²SCAN+U (U = 2.4 eV on Ni and 1 eV on V)", "starting_structure": "a calculated one from the Open Quantum Materials Database"}, "values": {"refractive_index_at_long_wavelengths": 2.34, "electronic_permittivity": 5.46, "refractive_index_at_589_nm": 2.45, "refractive_index_at_589_nm_by_polarisation": {"nearly perpendicular to the ab plane": 2.33, "along b": 2.39, "at 4° from a": 2.63}, "birefringence_at_long_wavelengths": 0.256, "birefringence_at_589_nm": 0.3, "abbe_number": 16, "onset_of_direct_absorption_at_1_per_μm_eV": 3.71, "onset_above_band_gap_eV": 0.04, "onset_of_direct_absorption_at_10_per_μm_eV": 4.14, "direct_absorption_at_589_nm_per_μm": 0, "efficiency_of_an_ideal_solar_cell_0.5_μm_thick_by_direct_absorption_percent": 0.5}, "ground_state": {"method": "r²SCAN+U", "program": "dft", "energy_above_hull_meV_per_atom": 11, "magnetic_order": "antiferromagnetic", "kind_of_order_is_decided_in_this_method": false}, "notes_on_the_results": {"notes": ["Every transition is moved up by 1.04 eV, which makes the least direct gap 3.71 eV, as in HSE06. The band gap in HSE06 is 3.67 eV, and without phonons nothing is absorbed between the two.", "The transition across r²SCAN+U's least direct gap is weak: its Kane energy 2|p|²/m is 0.19 eV, as a mean over polarisations. No transition at that point up to 3.0 eV higher has a mean Kane energy of 1 eV.", "Some polarisation reaches 1 per μm at 3.71 eV, and at 3.88 eV all of them do, a spread of 0.17 eV. The first polarisation lies along a and the last along b, 90° apart.", "Up to 11 eV, the mean ε₂, smoothed, has peaks of 8.8 at 5.1 eV and 7.1 at 7.7 eV.", "The remaining notes are on the crystal's structure and ground state.", "Another structure of this formula, a measured one (COD 2002496) in space group P-1, lies 11 meV per atom below the crystal.", "The magnetic order is undecided, since the lowest states are too close to rank with confidence.", "The gap depends on the order: in r²SCAN+U and on the same k-points, another state, with a net moment of 2.0 μB per formula unit, has a gap that is 0.14 eV narrower."]}, "run_times": {"this_property": ["HSE06 single point with band energies (18 atoms, 54 k-points, bands at 8 k-points, spin-polarised): 58 s on 16 vCPUs (AMD EPYC).", "r²SCAN+U single point with independent-particle optics, 2 runs (18 atoms, 225 k-points, spin-polarised): 52 s (1 k-point for the optics, 57 empty bands) and 17 min (77 empty bands) on 16 vCPUs (AMD EPYC).", "Together these used 5.0 vCPU-hours."]}}